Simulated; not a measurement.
{"formula": "Ba3Sb2O", "space_group": "Pbam", "property": "point defect", "of": {"defect": "C on O's site"}, "method": {"name": "HSE06 supercell at one k-point, with the atoms held where r²SCAN+rVV10 left them after a search in PBEsol, and corrected for its size", "program": "VASP 6.6.1, with our DFT code for the band gap and the permittivities, and pydefect 0.10.1 for the correction"}, "notes": ["Charges from 0 to −2 were calculated, in a supercell of 48 atoms whose images lie 10.2 Å apart. There, at one mean-value k-point, away from Γ, VASP relaxed nine defect structures with PBEsol, and then, with r²SCAN+rVV10, the best at each charge that the defect held. A relaxation stops, often at its first step in the second functional, once it is predicted to gain under 4 meV more in the first or 8 meV in the second, and that gain is counted. One that runs out of steps may have up to 50 meV left. The size correction (after Kumagai and Oba) uses a static permittivity of 15.3 to 17.3 by axis.", "Only the nearest neighbours are listed, so longer bonds may be left out.", "The remaining notes are on the crystal's structure and ground state.", "Without spin–orbit coupling, a narrow gap in r²SCAN+rVV10 of a compound of Sb, Te, Hg or Tl can be too wide as well as too narrow."], "structure": {"cell": {"a": 12.45, "b": 12.689, "c": 5.087}, "sites": [["Ba", "4g", 0.0289, 0.1734, 0], ["Ba", "4g", 0.1812, 0.5157, 0], ["Ba", "4h", 0.2445, 0.7391, 0.5], ["Sb", "4h", 0.0121, 0.3879, 0.5], ["Sb", "4h", 0.1121, 0.9785, 0.5], ["O", "4g", 0.2299, 0.1942, 0]], "relaxed_in": "r²SCAN+rVV10", "starting_structure": "a measured one from the Crystallography Open Database"}, "values": {"host_band_gap_eV": 0.95, "stable_charges": [0, -1], "further_charges_may_be_stable": true, "transition_levels": [{"charges": "0/-1", "above_valence_band_eV": 0.24, "below_conduction_band_eV": 0.71}]}, "ground_state": {"method": "r²SCAN+rVV10", "program": "our DFT code", "energy_above_hull_meV_per_atom": 0, "magnetic_order": "none"}, "notes_on_the_results": {"notes": ["VASP then ran HSE06 on two of the defect's structures and on the perfect cell, with the atoms held. Those are the states that were stable in r²SCAN or might become so, and the hybrid hasn't tested any other charge. The valence-band top is the perfect cell's highest level, moved by r²SCAN's step from its k-point to the true top, and the gap of 1.0 eV is HSE06's by our DFT code. These values leave out spin–orbit coupling, which narrows the ground state's gap by 0.05 eV.", "As the Fermi level rises through the gap, the defect's charge goes from 0 to −1. (0/−1) lies 0.24 eV above the valence-band top and 0.71 eV below the conduction-band bottom. No positive state was found to be stable in the gap.", "Counting from the valence-band top, the study from r²SCAN+rVV10's energies, in the same gap, has (0/−1) at 0.14 eV.", "At a charge of −1, with one unpaired electron and 67% of the atoms' spin on one C, it has 4 Ba at 2.62 to 2.87 Å, where O had 4 Ba at 2.52 to 2.63 Å, and lies 0.5 Å off the site. At a charge of 0, it has 4 Ba at 2.60 to 2.95 Å, where O had 4 Ba at 2.52 to 2.63 Å, and lies 0.5 Å off the site.", "No run was made at a positive charge, since the search stops where PBEsol shows no level of the defect's own for more holes, so such a state isn't ruled out."], "on_the_method": {"known_error": "Only two deep acceptors' levels were checked, which were 0.06 and 0.13 eV deeper than measured."}}, "run_times": {"this_property": ["Our DFT code, r²SCAN single point (24 atoms, 12 k-points): 23 s on 4 vCPUs (AMD EPYC).", "Our DFT code, r²SCAN single point (24 atoms, 72 k-points): 17 s on 16 vCPUs (AMD EPYC).", "Our DFT code, r²SCAN single point with band energies, 4 runs (24 atoms, 32 k-points): from 22 s (bands at 34 k-points) to 46 s (bands at 67 k-points) on 16 vCPUs (AMD EPYC), summing to 1.9 min.", "Our DFT code, HSE06 single point with band energies (24 atoms, 8 k-points, bands at 4 k-points): 3.8 min on 32 vCPUs (AMD EPYC).", "Our DFT code, r²SCAN single point with band energies (24 atoms, 32 k-points, bands at 4 k-points): 16 s on 16 vCPUs (AMD EPYC).", "Our DFT code, r²SCAN DFPT Γ-point phonons, permittivity and Born charges with their ground state (24 atoms, 72 k-points, further k-points of its own for the field's response): 7.5 min on 16 vCPUs (AMD EPYC).", "pydefect, finite-size charge corrections, 9 runs: 2 to 3 s each on 4 vCPUs (AMD EPYC), summing to 20 s.", "Its runs, timed or not, include those on the perfect crystal, and the semilocal search for the defect's structures."]}}